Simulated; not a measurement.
{"formula": "Ba4Hf3O10", "space_group": "I4/mmm", "property": "large polarons", "method": {"name": "r²SCAN, by Fröhlich's model and Feynman's solution of it, from the band masses, the Born charges and the vibrations at Γ", "program": "dft", "known_error": "In our tests on six simple semiconductors and halides, the electrons' coupling lay within 20% of the value that follows from measurements in five (listed by Devreese, arXiv:cond-mat/0004497) and was half of it in CuCl (whose measured phonon we took from memory), and holes, edges of d or f bands and compounds of Pb, Bi or Po weren't tested."}, "notes": ["Spin–orbit coupling is left out. Where the edge is made of the p, d or f levels of Hf, it can change a mass severalfold, and the other values change with the mass.", "Masses are in electron masses, at the polar phonons' energy from each band edge, and α is the Fröhlich coupling. The model leaves out short-range forces, which can trap a carrier whatever its α.", "Here k is in the reciprocal vectors of the cell that is given.", "The remaining notes are on the crystal's structure and ground state.", "The gap in r²SCAN is typically 20 to 30% too narrow, by our tests."], "structure": {"cell": {"a": 4.175, "c": 30.162}, "sites": [["Ba", "4e", 0, 0, 0.2963], ["Ba", "4e", 0, 0, 0.4313], ["Hf", "2a", 0, 0, 0], ["Hf", "4e", 0, 0, 0.1394], ["O", "4c", 0, 0.5, 0], ["O", "4e", 0, 0, 0.0693], ["O", "4e", 0, 0, 0.2082], ["O", "8g", 0, 0.5, 0.1386]], "relaxed_in": "r²SCAN", "starting_structure": "a calculated one from the Alexandria database"}, "values": {"electron_frohlich_coupling": null, "electron_polaron_binding_meV": null, "electron_polaron_mass_m_e": null, "hole_frohlich_coupling": null, "hole_polaron_binding_meV": null, "hole_polaron_mass_m_e": null, "mean_longitudinal_polar_phonon_meV": 64}, "ground_state": {"method": "r²SCAN", "program": "dft", "energy_above_hull_meV_per_atom": 0, "magnetic_order": "none"}, "notes_on_the_results": {"notes": ["ε∞ is 4.21 and ε₀ is 31.6, and 1/ε∞ − 1/ε₀, as a mean over directions, is 0.206. The longitudinal polar modes that screen most lie between 48 and 84 meV.", "Electrons, at Γ: the conductivity mass is 0.12, and α uses ⟨√m⟩² = 1.3. Summed over the polar modes, α is 3.47, and with a mean phonon of 64 meV the length √(ħ/2mω) is 6.7 Å. The polaron is bound by 235 meV, and its mass is 0.14. With the band's anisotropy, the coupling is taken to add to the polaron's mass as α = 0.98 would in a round band. By direction and band, the masses run from about 0.50 to 3.6 or more, so one mass stands for them only roughly. None of these numbers for the electrons counts as a value, since in some directions their band turns back short of the energy at which its mass is fitted, which can make the conductivity mass several times too light.", "Holes, at the zone-boundary point k = (0.5, 0.5, 0): the conductivity mass is 1.0, and α uses ⟨√m⟩² = 5.7, over 2 bands. Summed over the polar modes, α is 7.26, and with a mean phonon of 64 meV the length √(ħ/2mω) is 3.2 Å. The polaron is bound by 547 meV, and its mass is 9.2. With the band's anisotropy, the coupling is taken to add to the polaron's mass as α = 6.37 would in a round band. The bands' mixing, which is left out, would make the polaron heavier. By direction and band, the masses run from about 1.2 to 13 or more, so one mass stands for them only roughly. The polaron's binding and mass are unsure, since so strongly coupled a carrier may well trap itself and hop, which a large polaron's model doesn't describe. None of these numbers for the holes counts as a value, since in some directions their band turns back short of the energy at which its mass is fitted, which can make the conductivity mass several times too light."]}, "run_times": {"this_property": ["r²SCAN DFPT Γ-point phonons, permittivity and Born charges with their ground state (17 atoms, 49 k-points, 128-point k-mesh for the field's response in a reduced basis): 14 min on 16 vCPUs (AMD EPYC).", "r²SCAN single point with band energies (17 atoms, 49 k-points, bands at 49 k-points): 13 s on 16 vCPUs (AMD EPYC).", "r²SCAN single point with band energies, 4 runs (17 atoms, 49 k-points): from 18 s (bands at 25 k-points) to 29 s (bands at 42 k-points) on 4 vCPUs (Intel Xeon), summing to 89 s.", "Together these used 3.9 vCPU-hours."]}}